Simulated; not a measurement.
{"title": "Co-reactant's ligand exchange, on α-cristobalite SiO₂(101) with 4.9 single silanols per nm²: first InMe₃ binds at O–H and loses Me as CH₄; and in this step Me₂NNH₂ replaces the grafted group's Me with NHNMe₂, releasing CH₄", "sort": "co-reactant's ligand exchange", "process": "Steps of this sort occur in a co-reactant's half-cycle of atomic layer deposition. These molecules and this surface are one of many combinations that were calculated for comparison, and need not be a working process.", "equation": "O–InMe₂* + Me₂NNH₂ → O–InMe(NHNMe₂)* + CH₄", "notation": "A star marks what is bound to the surface. The atoms before a grafted atom count the surface's hydrogens that its ligands have taken, and it may be bonded to more. Me is methyl.", "surface": "α-cristobalite SiO₂(101) with 4.9 single silanols per nm², carrying the product of O–H* + InMe₃ → O–InMe₂* + CH₄. Its In atom is bonded to one O and one OH of the face's own", "molecules": ["InMe₃, trimethylindium (TMIn)", "Me₂NNH₂, 1,1-dimethylhydrazine", "CH₄, methane"], "series": [{"series": "on α-cristobalite SiO₂(101) with 4.9 single silanols per nm²: first MMe₃ binds at O–H and loses Me as CH₄; and in this step Me₂NNH₂ replaces the grafted group's Me with NHNMe₂, releasing CH₄", "what_changes": "the central atom M", "here": "In"}, {"series": "on α-cristobalite SiO₂(101) with 4.9 single silanols per nm²: first InMe₃ binds at O–H and loses Me as CH₄; and in this step HY replaces the grafted group's Me with Y, releasing CH₄", "what_changes": "the molecule HY", "here": "Me₂NNH₂"}], "method": {"slab": "The slab was cut from the bulk crystal, with two sheets of tetrahedra. Its lowest layers are held at the bulk's places, and their cut bonds are capped with H. Its top was annealed with the learned potential PET-MAD-S 1.6, and r²SCAN+rVV10 then chose among several forms. The cell has r²SCAN+rVV10's own lattice constants. For this record DFT relaxed all but the 40 held atoms of the slab's 120 (InSi₃₂C₂H₂₁O₆₄), in a periodic cell of 12.86 by 12.86 Å at 99° (1.63 nm²) that is 25 Å high. Any DFT that went into making the slab beforehand, as for its lattice constants, was done in our DFT code, another plane-wave PAW code.", "dft": "Plane-wave PAW DFT in VASP 6.6.1, with a cutoff of 500 eV, the Γ point alone, Gaussian smearing of 0.01 eV and a dipole correction. Each gas is one molecule in a box, at the same cutoff. The PAW datasets are VASP's C_GW_new, H_GW, In_d, N_GW_new, O_GW_new and Si, whose projectors are applied in real space on slabs. Structures were converged on r²SCAN+rVV10's own forces, to 0.03 eV/Å unless a doubt says otherwise, by our optimiser, in which a learned potential only chooses the next point. Each energy is then a single point from a fresh start, with its total moment held at a whole number. Where a closed shell on a slab had orbitals that polarise easily, or a narrow gap, a start with opposed moments was tried too, and a triplet if that won, if the gap was narrow or, in r²SCAN+rVV10, if one atom had filled and empty levels close together. A molecule with a small gap was tried at other total moments. Other methods began from r²SCAN+rVV10's moments, and on a slab kept an open shell's total. The lowest state is given, and that search can miss a lower one. The values in HSE06-D3(BJ), rev-vdW-DF2 and RPBE are such single points on r²SCAN+rVV10's structures, and not those methods' own minima or saddles. RPBE has no dispersion term, so can put a state that dispersion binds, as it does a large adsorbed molecule, far too high. Short launches in RPBE start each run, seed its spins, and print the charges of r²SCAN+rVV10's orbitals, which they then hold still. Their energies and forces, of which VASP can warn, aren't used.", "search": "Paths were searched with the potential PET-MAD (PET-MAD-S 1.6, learned from r²SCAN without spin), with D3(BJ) added. From 6 choices of reacting atoms it relaxed 223 poses with the bonds half made, tried to climb from 32 of them to saddles, and drove the bonds from 20 other starts, and found 37 paths, repeats included. The choices were of these sorts: at the grafted In, with the molecule's hydrogen going straight to the Me; at the grafted In, with the molecule's proton passed on by an OH bonded to one Si; at the grafted In, with the molecule's proton passed on by an OH bonded to one In and one Si. A second learned potential made 180 further searches for saddles and relaxed 200 poses of the adsorbed gas. The path that is given began as the second potential's proposal. 8 of the lowest paths were then tried in DFT. The record gives one that runs downhill from the gas if there is one, and otherwise the lowest, preferring those without side reactions. Each saddle has a negative curvature in DFT, and was followed down on both sides. A lower path, or another reaction altogether, may exist. Any barrier between the gas and the path's start wasn't searched for in DFT.", "clusters": "A value “on a cluster” is the slab's in HSE06-D3(BJ), plus the named method's less HSE06-D3(BJ)'s on C4H23InN2O3Si2, which is cut from each structure around the reacting atoms, with H on its 7 cut bonds. A gas is its own cluster. Those runs are PySCF's, all-electron and scalar-relativistic (X2C), with density fitting and no counterpoise correction. The functionals are in x2c-TZVPPall with added diffuse functions, and the VV10 and rVV10 terms are evaluated on densities that were converged without them. Whatever the cluster leaves out, such as most of a molecule's binding by dispersion, stays the hybrid's. As a test of the cut, the change from r²SCAN+rVV10 to HSE06-D3(BJ) in the barrier differs by 0.01 eV between cluster and slab, or 1% of that value. In six other cases, ωB97M-V's values on a cluster lay a mean 0.07 eV (6%) from its values on the whole slab in our DFT code, mostly binding more, and 0.19 eV (25%) for one adsorption.", "zero_point_terms": "They are harmonic, from the vibrations of 19 atoms at and around the reacting bonds, with all the others held. Each is for r²SCAN+rVV10's own states, and needn't suit a method whose value is between others. None is given for a value whose free molecule isn't wholly among those atoms. DFT's are from central differences of 0.03 Å, which soften the turning of an X–H, so that a free H₂'s or HF's reads up to about 200i cm⁻¹. "}, "known_errors": ["This sort of step missed our check against measurements. Against 4 measured apparent activation energies, of silanes with silica's OH and of water with Al–CH₃, with zero-point terms added, r²SCAN+rVV10 was off by 0.27 eV on average (31% of their mean size), and too low in 2. On the same structures the error was 0.26 eV (30%) in HSE06-D3(BJ), 0.28 eV (33%) in rev-vdW-DF2, 0.48 eV (56%) in RPBE. Of 5 differences over 0.3 eV between those cases, r²SCAN+rVV10 had the right sign in 3, and was off by 0.45 eV (55%) on average. One reference was measured in supercritical CO₂, and one is our slope through two measured rates. No barrier of a metal precursor, or on a nitride, was checked. As a rough test of energies, one molecule's ligand exchanges in r²SCAN+rVV10 released this share of a whole cycle's measured heat, which includes the film's condensation: 72% for Al₂O₃. These checks, and any counts of repeated searches, are from calculations in our DFT code, another code. On our DFT code's structures for 81 cases, VASP's barriers and energies differed from that code's by a mean 0.016 eV in r²SCAN+rVV10 (1.4% of their mean size), by 0.009 eV or less in HSE06-D3(BJ) and RPBE (under 1%), and by 0.031 eV in rev-vdW-DF2 (3%). In the 38 quickest of 64 cases that were repeated whole, r²SCAN+rVV10's values differed by a median 0.013 eV (1%). But three of those searches ended with another path or site, and had values up to fourfold, or 1.5 eV, apart.", "In 97 random steps of this kind, searched with one potential, a second search with twice the tries found a path more than 0.1 eV lower, or one with no barrier, in 16, where barriers averaged 0.9 eV. Three slower ones hadn't ended, and neither search can find a mechanism that wasn't among its routes.", "In our DFT code, a finer k-mesh moved barriers and reaction energies by under 0.01 eV on average (under 1%), and by 0.17 eV at most.", "Energies are electronic ones, extrapolated to no smearing, with no zero-point, thermal or entropy terms and no spin–orbit coupling. They hold for this slab and coverage, and the slab's size wasn't varied for this case."], "doubts": ["Some of these results are doubtful; see the notes after them."], "reacting_bonds": {"site_and_mechanism": "at the grafted In, with the molecule's proton passed on by an OH bonded to one Si", "bonds_to_form": ["In112–N124", "H131–O105", "H109–C113"], "bonds_to_break": ["N124–H131", "O105–H109", "In112–C113"]}, "outcome": "One saddle was found on the path.", "values": [{"quantity": "barrier", "definition": "The energy of the saddle less that of the adsorbed complex. The path itself starts 0.28 eV above the latter, and no barrier between those two was calculated.", "eV": {"r²SCAN+rVV10": 1.23, "HSE06-D3(BJ)": 1.39, "rev-vdW-DF2": 1.29, "RPBE": 1.27, "ωB97M-V on a cluster": 1.44}, "agreement": "The slab's 3 methods with dispersion span 0.16 eV, or 13% of r²SCAN+rVV10's value.", "zero_point_term_to_add_eV": {"r²SCAN+rVV10": -0.11}}, {"quantity": "saddle's energy from the gas", "definition": "The energy of the saddle less that of the reactants apart. It's negative where the saddle lies below the gas's level.", "eV": {"r²SCAN+rVV10": 0.09, "HSE06-D3(BJ)": 0.23, "rev-vdW-DF2": 0.21, "RPBE": 0.78, "ωB97M-V on a cluster": 0.31}, "agreement": "The slab's 3 methods with dispersion agree on the sign, and span 0.14 eV. RPBE, without dispersion, has the same sign as r²SCAN+rVV10."}, {"quantity": "reverse barrier", "definition": "The energy of the saddle less that of the path's end.", "eV": {"r²SCAN+rVV10": 1.03, "HSE06-D3(BJ)": 1.09, "rev-vdW-DF2": 1.06, "RPBE": 0.97, "ωB97M-V on a cluster": 1.14}, "agreement": "The slab's 3 methods with dispersion span 0.06 eV, or 6% of r²SCAN+rVV10's value.", "zero_point_term_to_add_eV": {"r²SCAN+rVV10": -0.03}}, {"quantity": "adsorption energy", "definition": "The energy of the adsorbed complex less that of the reactants apart. It's negative where the gas binds. The value includes a change of the surface's own, in which O104–In112 parted. Only places near the reacting sites were searched.", "eV": {"r²SCAN+rVV10": -1.14, "HSE06-D3(BJ)": -1.16, "rev-vdW-DF2": -1.08, "RPBE": -0.49, "ωB97M-V on a cluster": -1.14}, "agreement": "The slab's 3 methods with dispersion agree on the sign, and span 0.08 eV, or 7% of r²SCAN+rVV10's value. RPBE, without dispersion, has the same sign as r²SCAN+rVV10."}, {"quantity": "reaction energy", "definition": "The energy of the products apart less that of the reactants apart. It's negative where the step releases energy. The surface after was relaxed from this path's end, and may not be in its lowest form.", "eV": {"r²SCAN+rVV10": -0.82, "HSE06-D3(BJ)": -0.71, "rev-vdW-DF2": -0.74, "RPBE": -0.19, "ωB97M-V on a cluster": -0.71}, "agreement": "The slab's 3 methods with dispersion agree on the sign, and span 0.11 eV, or 13% of r²SCAN+rVV10's value. RPBE, without dispersion, has the same sign as r²SCAN+rVV10."}, {"quantity": "reaction energy before anything leaves", "definition": "The energy of the path's end less that of the reactants apart.", "eV": {"r²SCAN+rVV10": -0.94, "HSE06-D3(BJ)": -0.86, "rev-vdW-DF2": -0.85, "RPBE": -0.19, "ωB97M-V on a cluster": -0.83}, "agreement": "The slab's 3 methods with dispersion agree on the sign, and span 0.09 eV, or 10% of r²SCAN+rVV10's value. RPBE, without dispersion, has the same sign as r²SCAN+rVV10."}, {"quantity": "desorption energy of what leaves", "definition": "The energy of the products apart less that of the path's end. It includes the surface's relaxation afterwards, and no barrier to it was searched for.", "eV": {"r²SCAN+rVV10": 0.12, "HSE06-D3(BJ)": 0.15, "rev-vdW-DF2": 0.11, "RPBE": 0.0, "ωB97M-V on a cluster": 0.12}, "agreement": "The slab's 3 methods with dispersion agree on the sign, and span 0.04 eV, or 33% of r²SCAN+rVV10's value.", "zero_point_term_to_add_eV": {"r²SCAN+rVV10": -0.02}}], "rate_constants": {"about": "log₁₀ of rates in s⁻¹ over one saddle at one site, by harmonic transition-state theory. Each takes its method's energies, and r²SCAN+rVV10's quantum vibrations of the atoms that the zero-point terms cover, with those under 50 cm⁻¹ raised to that. The spread is that of the methods with dispersion. It isn't the whole error, since tunnelling, other paths, anharmonic motion and the other atoms' entropy are left out. None is given where a barrier is too low for the theory, or from a molecule that the method binds by under 3kT. They haven't been checked against measurements, and aren't rates of growth or etching.", "tables": [{"of": "From the adsorbed complex over the saddle. The molecule can desorb instead, so this doesn't rank gases by how readily they react.", "rates": [{"celsius": 100, "log10_per_second": {"r²SCAN+rVV10": -3.4, "HSE06-D3(BJ)": -5.5, "rev-vdW-DF2": -4.1, "RPBE": -3.9, "ωB97M-V on a cluster": -6.3}, "spread_in_decades": 2.9}, {"celsius": 200, "log10_per_second": {"r²SCAN+rVV10": -0.2, "HSE06-D3(BJ)": -1.9, "rev-vdW-DF2": -0.8, "RPBE": -0.6, "ωB97M-V on a cluster": -2.5}, "spread_in_decades": 2.3}, {"celsius": 300, "log10_per_second": {"r²SCAN+rVV10": 1.8, "HSE06-D3(BJ)": 0.4, "rev-vdW-DF2": 1.3, "RPBE": 1.5, "ωB97M-V on a cluster": 0.0}, "spread_in_decades": 1.8}, {"celsius": 400, "log10_per_second": {"r²SCAN+rVV10": 3.3, "HSE06-D3(BJ)": 2.1, "rev-vdW-DF2": 2.9, "RPBE": 3.0, "ωB97M-V on a cluster": 1.7}, "spread_in_decades": 1.6}]}, {"of": "Backwards from the path's end over the saddle. The molecule can desorb instead, so this doesn't rank gases by how readily they react.", "rates": [{"celsius": 100, "log10_per_second": {"r²SCAN+rVV10": -2.4, "HSE06-D3(BJ)": -3.2, "rev-vdW-DF2": null, "RPBE": null, "ωB97M-V on a cluster": null}}, {"celsius": 200, "log10_per_second": {"r²SCAN+rVV10": null, "HSE06-D3(BJ)": -0.3, "rev-vdW-DF2": null, "RPBE": null, "ωB97M-V on a cluster": null}}]}]}, "notes": ["N124–H131 parted between intermediate 1 and the path's end, along a rough scan that rose by 0.01 eV at most and stayed below the highest saddle.", "Where two minima follow each other on the path, the saddle between them wasn't located. They can differ in conformation or in bonding.", "A separate search over sites and conformers found no product of this equation alone that lies more than 0.05 eV below this path's.", "HSE06-D3(BJ)'s exact exchange is on VASP's coarser grid (PRECFOCK = Fast). "], "states": {"about": "All of these are r²SCAN+rVV10's, unless a key names another method. An atom's number is its place in the cell, and a bonded neighbour is any atom within about 1.3 times the sum of the covalent radii, which at a saddle can be a mere contact. Energies count from the surface before the step, with any arriving gas far away. An imaginary wavenumber is from DFT's curvature along a direction that the optimiser's model gave, so its size is roughly a lower limit. Stiff vibrations are the harmonic ones above 1300 cm⁻¹, of the atoms around the reacting bonds alone. A slab's gap and edges are those of the whole thin slab at its k-points, surface states and underside included, so they aren't the material's own. Where a molecule has no bound empty level, its LUMO is a state of its box. The dipole is the whole cell's, and is positive where its positive end is on top. Bader's charges are from VASP's smooth valence density, in basins that critic2 found, and in tests lay up to 0.23 e from those of our DFT code (about 6% of Si's, and 10% of H's). ", "in_order": [{"state": "the surface before the step", "is": "a minimum", "lengths_Å": {"H109–C113": 2.89, "O105–H109": 0.98, "In112–C113": 2.14}, "bonded_neighbours_Å": {"O105": "H109 0.98, Si82 1.63", "H109": "O105 0.98", "In112": "O98 2.12, O104 2.44, C113 2.14, C117 2.14", "C113": "H116 1.09, H115 1.09, H114 1.09, In112 2.14"}, "bader_charges_e": {"O105": -1.5, "H109": 0.69, "In112": 1.4, "C113": -0.23}, "gap_eV": {"r²SCAN+rVV10": 5.19, "HSE06-D3(BJ)": 5.89}, "band_edges_from_the_vacuum_eV": {"r²SCAN+rVV10": {"highest_filled": -6.59, "lowest_empty": -1.4}, "HSE06-D3(BJ)": {"highest_filled": -7.14, "lowest_empty": -1.25}}, "dipole_e_Å": 0.17}, {"state": "the arriving gas", "is": "a molecule of C₂H₈N₂", "lengths_Å": {"N124–H131": 1.03}, "stiff_vibrations_per_cm": [1322, 1647, 3287, 3500], "bonded_neighbours_Å": {"N124": "H132 1.01, H131 1.03, N122 1.43", "H131": "N124 1.03"}, "bader_charges_e": {"N124": -0.8, "H131": 0.36}, "homo_lumo_gap_eV": {"r²SCAN+rVV10": 5.07, "HSE06-D3(BJ)": 5.54}}, {"state": "the adsorbed complex", "is": "a minimum off the path, the lowest that was found with the gas whole, which may lie at another site", "energy_eV": -1.14, "lengths_Å": {"N124–H131": 1.03, "N124–In112": 2.37, "N122–H103": 1.64}, "bonded_neighbours_Å": {"H103": "O100 1.02", "In112": "O98 2.11, C117 2.15, C113 2.15, N124 2.37", "N122": "N124 1.46, C123 1.46, C121 1.46", "N124": "H132 1.03, H131 1.03, N122 1.46, In112 2.37", "H131": "N124 1.03"}, "bader_charges_e": {"H103": 0.66, "In112": 1.38, "N122": -0.79, "N124": -0.94, "H131": 0.51, "sum over the atoms from the gas": 0.17}, "gap_eV": {"r²SCAN+rVV10": 5.2, "HSE06-D3(BJ)": 5.85}, "dipole_e_Å": 0.67, "other_bonds_since_the_reactants": "O104–In112 parted"}, {"state": "the path's start", "is": "a minimum", "energy_eV": -0.87, "lengths_Å": {"In112–N124": 2.4, "H131–O105": 4.09, "H109–C113": 2.97, "N124–H131": 1.02, "O105–H109": 0.98, "In112–C113": 2.14}, "other_bonds_since_the_reactants": "O104–In112 parted"}, {"state": "the saddle", "is": "a saddle", "energy_eV": 0.09, "lengths_Å": {"In112–N124": 2.3, "H131–O105": 1.81, "H109–C113": 1.33, "N124–H131": 1.03, "O105–H109": 1.33, "In112–C113": 2.37}, "angles_deg": {"H131–N124–In112": 98, "C113–In112–N124": 96, "N124–H131–O105": 147, "H109–O105–H131": 83, "O105–H109–C113": 163, "In112–C113–H109": 71}, "imaginary_wavenumber_per_cm": 1063, "bonded_neighbours_Å": {"O105": "Si82 1.59", "H109": "C113 1.33", "In112": "O98 2.02, C117 2.14, C113 2.37, N124 2.30", "C113": "H116 1.09, H114 1.10, H115 1.10, H109 1.33, In112 2.37", "N124": "H131 1.03, H132 1.03, N122 1.43, In112 2.30", "H131": "N124 1.03"}, "bader_charges_e": {"O105": -1.5, "H109": 0.4, "In112": 1.6, "C113": -0.41, "N124": -0.93, "H131": 0.53}, "gap_eV": {"r²SCAN+rVV10": 4.8, "HSE06-D3(BJ)": 5.68}, "dipole_e_Å": 0.69}, {"state": "intermediate 1", "is": "a minimum", "energy_eV": -0.63, "lengths_Å": {"In112–N124": 2.19, "H131–O105": 1.42, "H109–C113": 1.09, "N124–H131": 1.13, "O105–H109": 3.45, "In112–C113": 4.34}}, {"state": "the path's end", "is": "a minimum", "energy_eV": -0.94, "lengths_Å": {"In112–N124": 2.11, "H131–O105": 1.03, "H109–C113": 1.09, "N124–H131": 1.62, "O105–H109": 6.23, "In112–C113": 6.36}, "bonded_neighbours_Å": {"O105": "H131 1.03, Si82 1.60", "H109": "C113 1.09", "In112": "O98 2.04, O104 2.34, N124 2.11, C117 2.14", "C113": "H115 1.09, H116 1.09, H109 1.09, H114 1.09", "N124": "H132 1.03, N122 1.44, In112 2.11", "H131": "O105 1.03"}, "bader_charges_e": {"O105": -1.51, "H109": -0.02, "In112": 1.58, "C113": 0.07, "N124": -0.88, "H131": 0.65}, "gap_eV": {"r²SCAN+rVV10": 4.23, "HSE06-D3(BJ)": 5.09}, "dipole_e_Å": 0.48}, {"state": "the surface after the step", "is": "a minimum", "lengths_Å": {"In112–N124": 2.11, "H131–O105": 1.02, "N124–H131": 1.69}, "bonded_neighbours_Å": {"O105": "H131 1.02, Si82 1.60", "In112": "O98 2.04, O104 2.33, N124 2.11, C117 2.14", "N124": "H132 1.03, N122 1.45, In112 2.11", "H131": "O105 1.02"}, "bader_charges_e": {"O105": -1.52, "In112": 1.57, "N124": -0.89, "H131": 0.67}, "gap_eV": {"r²SCAN+rVV10": 4.34, "HSE06-D3(BJ)": 5.16}, "band_edges_from_the_vacuum_eV": {"r²SCAN+rVV10": {"highest_filled": -5.58, "lowest_empty": -1.24}, "HSE06-D3(BJ)": {"highest_filled": -6.29, "lowest_empty": -1.12}}, "dipole_e_Å": 0.48}, {"state": "the leaving gas", "is": "a molecule of CH₄", "lengths_Å": {"H109–C113": 1.09}, "bonded_neighbours_Å": {"H109": "C113 1.09", "C113": "H115 1.09, H114 1.09, H109 1.09, H116 1.09"}, "bader_charges_e": {"H109": -0.04, "C113": 0.08}, "homo_lumo_gap_eV": {"r²SCAN+rVV10": 9.67, "HSE06-D3(BJ)": 10.15}}]}, "structures": {"about": "Positions in Å of the reacting groups and the atoms that hold them, with the vacuum along +z. The slab is periodic in its plane, so two bonded atoms may be printed a cell apart. The minima and saddles are r²SCAN+rVV10's.", "the path's start": "Si82 3.34 2.66 12.74; O98 3.31 -1.17 13.74; O104 6.88 -1.20 14.21; O105 3.04 1.84 14.11; H109 3.24 0.89 14.08; In112 3.59 -1.81 15.74; C113 4.02 0.00 16.80; H114 4.86 0.49 16.30; H115 4.28 -0.18 17.84; H116 3.16 0.67 16.75; C117 3.98 -3.92 15.71; C121 -0.96 -0.91 15.87; N122 0.44 -0.83 16.27; C123 0.59 -0.97 17.71; N124 1.19 -1.88 15.65; H125 -1.51 -0.07 16.32; H126 -1.43 -1.86 16.19; H127 -1.04 -0.82 14.79; H128 1.64 -0.88 17.98; H129 0.04 -0.17 18.20; H130 0.20 -1.94 18.08; H131 1.13 -1.73 14.64; H132 0.74 -2.80 15.83", "the saddle": "Si82 3.32 2.74 12.81; O98 3.37 -1.38 13.83; O104 6.74 -1.16 14.15; O105 3.10 2.02 14.21; H109 4.21 1.57 14.80; In112 4.33 -0.65 15.45; C113 5.34 1.50 15.49; H114 5.66 2.35 14.88; H115 6.23 0.86 15.50; H116 5.15 1.85 16.50; C117 5.22 -1.80 17.03; C121 0.46 0.99 17.24; N122 1.72 0.25 17.27; C123 1.54 -1.07 17.84; N124 2.21 0.09 15.93; H125 0.11 1.11 18.26; H126 -0.31 0.47 16.64; H127 0.63 1.98 16.81; H128 2.50 -1.60 17.85; H129 1.19 -0.96 18.87; H130 0.81 -1.67 17.27; H131 2.28 1.01 15.47; H132 1.57 -0.47 15.35", "the path's end": "Si82 3.32 2.78 12.79; O98 3.34 -1.38 13.83; O104 6.78 -1.28 14.10; O105 3.01 2.11 14.21; H109 9.18 1.92 15.09; In112 4.76 -1.27 15.29; C113 9.97 2.34 15.72; H114 9.58 3.17 16.31; H115 10.79 2.69 15.08; H116 10.36 1.57 16.38; C117 5.13 -3.09 16.35; C121 6.08 2.74 15.76; N122 6.11 1.29 15.73; C123 6.83 0.78 16.89; N124 4.75 0.80 15.72; H125 7.10 3.13 15.74; H126 5.58 3.13 16.66; H127 5.55 3.11 14.88; H128 6.91 -0.31 16.84; H129 7.83 1.20 16.91; H130 6.31 1.05 17.84; H131 3.73 1.58 14.74; H132 4.34 0.99 16.64"}, "notes_on_the_results": {"doubts": ["Another proposed path, which might be lower, came to nothing in DFT. What stays took another site.", "One of the potential's lowest adsorbed complexes reacted as DFT relaxed it, by this step or another, so there may be a way with no barrier, or a deeper well before the saddle."]}, "run_times": ["search for the lowest product with the learned potential PET-MAD and D3(BJ), 2 runs (125 to 132 atoms): 471 to 659 s each on 16 vCPUs (AMD EPYC, Intel Xeon).", "first guesses at the step's saddles with the learned potential PET-MAD and D3(BJ), 2 runs (125 to 132 atoms): 348 to 782 s each on 16 vCPUs (AMD EPYC, Intel Xeon).", "relaxations with a learned potential, and not DFT, 3 runs (120 to 132 atoms): 27 to 58 s each on one shared H100.", "checks of the proposed structures with the learned potential PET-MAD and D3(BJ), 3 runs (125 to 132 atoms): 53 to 488 s each on 8 vCPUs (AMD EPYC).", "search for the step's paths with the learned potential PET-MAD and D3(BJ) (132 atoms): 8,093 s on 16 vCPUs (AMD EPYC).", "searches for saddles and their ends with a learned potential, and not DFT, 3 runs (132 atoms): 51 to 284 s each on one shared H100.", "single points of a molecule or a capped cluster in HSE06-D3(BJ), ωB97M-V, r²SCAN+rVV10, in a triple-zeta basis, in PySCF, 3 runs (5 to 23 atoms): 9 to 243 s each on 8 vCPUs (AMD EPYC, Intel Xeon).", "single points of a molecule or a capped cluster in HSE06-D3(BJ), ωB97M-V, r²SCAN+rVV10, in a triple-zeta basis, in PySCF, 4 runs (30 to 35 atoms): 219 to 427 s each on 16 vCPUs (AMD EPYC)."]}